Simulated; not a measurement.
{"formula": "Ca2Au5Ga4", "space_group": "Fmmm", "property": "Mössbauer parameters", "of": {"nucleus": "197Au"}, "method": {"name": "r²SCAN", "program": "dft", "known_error": "Those of linear gold(I) were 11 to 38% too small, and those of square-planar gold(III) up to 1.9 mm/s off, most of all where the measured one is near zero."}, "notes": ["Spin–orbit coupling is left out, which can move the gradients at and beside Au. In our tests it moved some heavy elements' by next to nothing, and Bi's in Bi₂Se₃ by over half.", "The line was fitted to shifts from −1.47 to +2.45 mm/s, so one outside that range may be further off."], "caution": "Some of these results are doubtful; see the notes after them.", "structure": {"cell": {"a": 5.92, "b": 9.854, "c": 15.599}, "sites": [["Ca", "8i", 0, 0, 0.3613], ["Au", "4a", 0, 0, 0], ["Au", "8e", 0.25, 0.25, 0], ["Au", "8f", 0.25, 0.25, 0.25], ["Ga", "16m", 0, 0.1493, 0.1326]], "relaxed_in": "r²SCAN", "starting_structure": "a calculated one from the Alexandria database"}, "values": {"sites": {"Au1": {"isomer_shift_mm_per_s": null, "quadrupole_splitting_mm_per_s": 1.42, "Vzz_1e21_V_per_m2": 12.5, "asymmetry": 0.65, "Vzz_axis": "along a"}, "Au2": {"isomer_shift_mm_per_s": null, "quadrupole_splitting_mm_per_s": -1.28, "Vzz_1e21_V_per_m2": -12.0, "asymmetry": 0.18, "Vzz_axis": "at 49° to its shortest bond (to Ga)"}, "Au3": {"isomer_shift_mm_per_s": null, "quadrupole_splitting_mm_per_s": 1.12, "Vzz_1e21_V_per_m2": 10.2, "asymmetry": 0.46, "Vzz_axis": "along b"}}}, "ground_state": {"method": "r²SCAN", "program": "dft", "energy_above_hull_meV_per_atom": 106, "magnetic_order": "none"}, "notes_on_the_results": {"notes": ["The parameters are for atoms at rest. Velocities are for the γ ray of 77.3 keV. The splitting has the sign of eQVzz, for the ground level's tabulated quadrupole moment Q of +547 mb (Stone, IAEA, INDC(NDS)-0833, 2021). A site's number counts its element's sites in the structure's order.", "At Au1 the isomer shift comes out as +2.08 mm/s.", "At Au2 the isomer shift comes out as +1.93 mm/s.", "At Au3 the isomer shift comes out as +3.37 mm/s.", "At Au3, a coarser mesh of k-points changes the quadrupole splitting by 0.06 mm/s.", "By Löwdin's projections in the DFT code, Au1's d orbitals hold 9.61 electrons, and dxy + dx²−y² − (dxz + dyz)/2 − dz² is −0.11, with z along the axis of Vzz; Au2's d orbitals hold 9.66 electrons, and dxy + dx²−y² − (dxz + dyz)/2 − dz² is +0.04, with z along the axis of Vzz; Au3's d orbitals hold 9.60 electrons, and dxy + dx²−y² − (dxz + dyz)/2 − dz² is −0.04, with z along the axis of Vzz. These counts move charge from anions to cations, so they compare only between sites with like neighbours, and to about 0.03 electron. A positive imbalance makes Vzz more positive, but uneven p orbitals, which aren't counted, often outweigh it.", "The isomer shift is against a source in Pt, from the density at the nucleus by a straight line that is fitted to the measured shifts of 12 sites. It misses those by nearly a fifth of their range, so the shift isn't given as a value."]}, "run_times": {"this_property": ["r²SCAN single point with electric field gradients (11 atoms, 1,008 k-points): 2.2 min on 4 vCPUs (Intel Xeon).", "r²SCAN single point with electric field gradients on a coarser k-mesh as a check (11 atoms, 448 k-points): 62 s on 4 vCPUs (Intel Xeon).", "r²SCAN single point (11 atoms, 448 k-points): 27 s on 16 vCPUs (Intel Xeon).", "Together these used 20 vCPU-minutes."]}}